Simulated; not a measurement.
{"formula": "PdInGa2", "space_group": "Cmcm", "property": "relaxed structure and formation energy", "method": {"name": "r²SCAN", "program": "dft", "known_error": "On alloys and other crystals with few anions or none in our tests, it missed measured formation enthalpies by 0.05 eV per atom and volumes by 1.5% on average. Its competing phases and elements may have used any of our builds. Put on one zero, their energies agreed within 0.13 meV per atom in nine of ten, but about one magnetic run in fifty ended in another state."}, "notes": ["A learned potential took the relaxation's first steps, and DFT finished it. No distortion of lower symmetry was looked for, except any that an order of spins or orbitals brings, so the crystal may be unstable against one.", "The hull is built from a list of measured and predicted phases of these elements, in the same method. Most of those were relaxed by a learned potential and then loosely by DFT, which in a few left the potential's cell as it was.", "In our tests the cohesive energies of 22 transition metals missed by 0.4 eV per atom on average, and a compound carries its elements' errors in proportion.", "The states at the Fermi level are averaged over about 0.1 eV.", "The formation energy is relative to fcc Pd (ferromagnetic in r²SCAN, unlike the real metal; the moments lower that metal by about 10 meV per Pd atom), tetragonal In and α-Ga.", "Our list of phases has no other structure of this formula, so none was compared."], "values": {"formation_energy_eV_per_atom": -0.324, "energy_above_hull_meV_per_atom": 39, "cohesive_energy_eV_per_atom": 3.37, "band_gap_eV": 0.0, "states_at_fermi_level_per_eV_per_atom": 0.25, "unenhanced_sommerfeld_coefficient_mJ_per_K2_per_mol_of_atoms": 0.6, "density_g_per_cm3": 8.28, "volume_Å3_per_atom": 18.08, "magnetic_order": "none", "dimensions_of_bonding": 3, "is_polar": false, "nearest_neighbours_Å": {"Pd–In": 2.63, "Pd–Ga": 2.66}, "neighbours": {"Pd": "3 In (1 at 2.63 and 2 at 2.77 Å) and 6 Ga (4 at 2.66 and 2 at 2.71 Å)", "In": "3 Pd (1 at 2.63 and 2 at 2.77 Å) and 10 Ga (4 at 3.10, 2 at 3.13 and 4 at 3.25 Å)", "Ga": "3 Pd (2 at 2.66 and 1 at 2.71 Å), 3 Ga (1 at 2.68 and 2 at 2.87 Å) and 5 In (2 at 3.10, 1 at 3.13 and 2 at 3.25 Å)"}, "shortest_distances_of_other_pairs_Å": {"Pd–Pd": 3.88, "In–In": 3.88}, "lowest_mixture_of_other_formulas": [{"formula": "Pd3Ga7", "space_group": "Im-3m", "share_of_atoms": 0.476, "formation_energy_eV_per_atom": -0.418, "structure_is_from": "the Materials Project"}, {"formula": "Pd3In7", "space_group": "Im-3m", "share_of_atoms": 0.357, "formation_energy_eV_per_atom": -0.458, "structure_is_from": "the Materials Project"}, {"formula": "Ga", "share_of_atoms": 0.167}], "energy_above_that_mixture_meV_per_atom": 39}, "structure": {"cell": {"a": 3.882, "b": 9.222, "c": 8.08}, "sites": [["Pd", "4c", 0, 0.2118, 0.25], ["In", "4c", 0, 0.9261, 0.25], ["Ga", "8f", 0, 0.359, 0.5398]], "relaxed_in": "r²SCAN", "before_relaxation": {"source": "a calculated one from the Alexandria database", "space_group": "Cmcm", "cell": {"a": 3.851, "b": 9.465, "c": 8.21}, "sites": [["Pd", "4c", 0, 0.2157, 0.25], ["In", "4c", 0, 0.9314, 0.25], ["Ga", "8f", 0, 0.36, 0.5407]]}}, "notes_on_the_results": {"notes": ["No moments survive from a start with parallel spins."]}, "run_times": {"relaxation_and_ground_state": ["The learned potential PET-MAD, first guess at the structure, which DFT may not use (8 atoms): 11 s on 4 vCPUs (AMD EPYC).", "r²SCAN single point, 4 runs (8 atoms): from 10 s (80 k-points, spin-polarised) to 20 s (640 k-points) on 4 vCPUs (AMD EPYC), summing to 58 s.", "r²SCAN relaxation, 2 runs (8 atoms): 12 s (240 k-points, 8 steps) and 14 s (640 k-points, 5 steps) on 16 vCPUs (AMD EPYC).", "r²SCAN single point with band energies (8 atoms, 400 k-points, bands at 270 k-points): 13 s on 16 vCPUs (AMD EPYC).", "Together these used 15 vCPU-minutes."]}}